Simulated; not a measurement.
{"formula": "Li2PtO3", "space_group": "C2/m", "property": "electric field gradients and quadrupole couplings", "method": {"name": "r²SCAN", "program": "dft", "known_error": "In our tests on 74 crystals, 83 quadrupole couplings of various elements lay typically 10% from the measured ones, and within 25% four times in five, though small ones can be far off."}, "notes": ["The gradients are for atoms at rest. Vzz is the tensor's principal value of largest size. A coupling is the size of eQVzz/h, for the isotope's tabulated quadrupole moment Q (Stone, IAEA, INDC(NDS)-0833, 2021). A site's number counts its element's sites in the structure's order.", "Spin–orbit coupling is left out, which can move the gradients at and beside Pt. In our tests it moved some heavy elements' by next to nothing, and Bi's in Bi₂Se₃ by over half.", "The remaining notes are on the crystal's structure and ground state.", "In our tests on compounds of Rh, Ir, Pd, Pt or Au with oxygen or a halogen, the gap in r²SCAN was typically 30 to 50% narrower than HSE06's, which may itself be too wide."], "caution": "Some of these results are doubtful; see the notes after them.", "values": {"sites": {"Li1": {"Vzz_1e21_V_per_m2": -0.15, "asymmetry": 0.23, "Vzz_axis": "at 15° to its shortest bond (to O)", "isotope": "7Li", "quadrupole_coupling_size_MHz": 0.145, "highest_NQR_line_MHz": 0.073}, "Li2": {"Vzz_1e21_V_per_m2": 0.013, "asymmetry": 0.83, "Vzz_axis": "at 75° to its shortest bond (to O)", "isotope": "7Li", "quadrupole_coupling_size_MHz": 0.013, "highest_NQR_line_MHz": 0.007}, "Li3": {"Vzz_1e21_V_per_m2": 0.079, "asymmetry": 0.78, "Vzz_axis": "at 72° to its shortest bond (to O)", "isotope": "7Li", "quadrupole_coupling_size_MHz": 0.076, "highest_NQR_line_MHz": 0.042}, "Pt": {"Vzz_1e21_V_per_m2": null}, "O1": {"Vzz_1e21_V_per_m2": -13.1, "asymmetry": 0.34, "isotope": "17O", "quadrupole_coupling_size_MHz": 8.08, "highest_NQR_line_MHz": 2.37}, "O2": {"Vzz_1e21_V_per_m2": -13.4, "asymmetry": 0.36, "isotope": "17O", "quadrupole_coupling_size_MHz": 8.31, "highest_NQR_line_MHz": 2.43}}}, "structure": {"cell": {"a": 5.195, "b": 8.986, "c": 5.071, "beta": 110}, "sites": [["Li", "2a", 0, 0, 0], ["Li", "2d", 0, 0.5, 0.5], ["Li", "4g", 0, 0.3372, 0], ["Pt", "4h", 0, 0.1667, 0.5], ["O", "4i", 0.2319, 0, 0.7357], ["O", "8j", 0.249, 0.1735, 0.2668]], "relaxed_in": "r²SCAN", "starting_structure": "a calculated one from the Open Quantum Materials Database"}, "ground_state": {"method": "r²SCAN", "program": "dft", "energy_above_hull_meV_per_atom": 0, "magnetic_order": "none"}, "notes_on_the_results": {"notes": ["In 10²¹ V/m², Vzz comes out as +2.15 (asymmetry 0.03) at Pt. That isn't given as a value, since it's what is left of large parts that cancel, on which our codes have disagreed.", "Where the asymmetry is near 1, Vzz's sign and axis say little."]}, "run_times": {"this_property": ["r²SCAN single point with electric field gradients (12 atoms, 392 k-points): 11 s on 4 vCPUs (AMD EPYC)."]}}